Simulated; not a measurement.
{"series": "Guests put into the same voids of amorphous W₄N, in which only the guest changes", "guest": "Sn", "host": "amorphous W₄N", "what": "One extra Sn atom, put in turn into each cell's roomiest void and the roomiest that lies 4.5 Å or more from that, and the lowest way that was found out of the place in which it comes to rest. That can be the site of a host atom, which it has pushed away. These are single hops, often uphill or with neighbours moving too, and not a path across the film.", "method": "Plane-wave PAW DFT in our DFT code, in neutral cells at the host's own lattice, with a Gaussian smearing of 0.1 eV and no vibrational terms. r²SCAN relaxed the atoms to about 0.025 eV/Å, and ran climbing-image elastic bands to 0.06, at the one k-point (¼, ¼, ¼) and without the program's default test that a top has only one unstable direction. Its energies are single points with a search for lower electronic states, on a shifted 2×2×2 mesh, with a smooth cutoff centred on 510 eV, and are extrapolated to no smearing. PBEsol and RPBE have the same structures, scaled to the host's volume in that functional, with no relaxation or search of their own, so a very low barrier can come out negative. They start from r²SCAN's state, or for a foreign guest from V to Ni afresh, with a moment on it.", "search": "The learned potential PET-MAD-S 1.6 let the guest fall, up to six times, to any lower state that it found within 2 Å or behind a barrier under 0.3 eV. It then pulled it in up to 16 directions until it rested in a well 2 Å or more away, and relaxed up to six of those paths. r²SCAN ran up to four of the lowest. From r²SCAN's start, another learned potential then made bands to up to 32 points around the guest, and r²SCAN ran up to three of the lowest. Where r²SCAN met a lower start, both searches proposed again from there, for up to six rounds in all. r²SCAN's lowest band from the last start that moves the guest 1.8 Å or more is given, with any that ends in a well preferred. In 2 of the voids a like guest's result pointed to a much lower path or site, so its path, or its whole structure with this guest in its place, was tried too, with more rounds from any lower start. ", "definitions": "The solution energy is the cell's with the guest, less the host's and that of an atom of the guest's element. Where the host relaxed to a lower state once the guest was taken out, that state is the reference (host_settled_by_eV). The barrier is the path's top over its start, and the top over the element is the sum of those two. Any settling of the glass along the path counts in its top and end. An element's reference is its crystal, relaxed in each functional: white (β) Sn. A rate is (kT/h) exp(−barrier/kT), with that prefactor assumed, for a guest that is already at the start. It ignores the hop back, and so is no rate of diffusion. Neighbours lie within 0.45 Å of the sum of the two covalent radii. Charges and volumes are Bader's, and are null where the program warned of unstable basins at or beside the guest, and for Be, whose charges proved erratic. Moments are Hirshfeld's, and in a host that is otherwise no magnet a small one on the cell alone may be an artefact. atoms_near lists those within 3.6 Å of the guest, by their x, y and z from it in Å. band is at the one k-point, and gives each image's distance of the guest from its start in Å, and its energy in eV. Of the other bands, an unfinished one was usually stopped as too high, so its top is no saddle, and one to no well ends under 0.05 eV below its top. band's_warnings are the program's own codes. estimated_change_at_a_relaxed_volume_eV comes from the pressures and the bulk modulus, and isn't included in any value.", "lab_check": "This missed its check. It rests on three loose measurements of Cu's activation energy, with a mark of 25% on average. The last probably includes the energy of solution, and our mean top over the element is 58% under it. We found no value that we could use for amorphous Ta–N, Ta–Si–N, Ti–Si–N, W–N or a carbide. In 32 scored cases in metallic glasses the same barrier was on average 53% off, and too low in all. So these single hops' barriers and rates shouldn't be taken for those of long-range diffusion. No solution energy was checked.", "known_errors": "Sites differ, so in nitrides and carbides a case's mean solution energy has a standard error of about 0.24 eV (34% of its typical size), and its mean barrier one of 0.23 eV (18%). In other hosts those are 0.16 eV (26%) and 0.18 eV (16%). A missed path leaves a barrier too high, and a missed site leaves a solution energy too high and usually its barrier too low. A settling of the glass that no run exposed counts as binding, and leaves a solution energy too low. The later rounds of the search lowered the first round's top by over 0.1 eV in 161 of 791 voids. In 5% of hops the motion across the top is chiefly the host's, so the barrier of the guest's own step may differ. In 15 cases, a search twice as hard from another seed moved 90 solution energies by a mean of 0.24 eV (31% of their mean size): 22 down and 14 up by over 0.1 eV, and at worst by 2.0. It moved 88 barriers by a mean of 0.29 eV (22% of their mean size): 22 down and 24 up by over 0.1 eV, and at worst by 2.5. It moved those 15 cases' mean barriers by a mean of 0.16 eV (12% of their mean size). Going from the one k-point to the mesh moved 1309 barriers of voids and vacancies by a mean of 0.05 eV (5% of their mean size), and a 3×3×3 mesh then moved 16 voids' barriers by a mean of 0.02 eV (1% of their mean size). VASP's r²SCAN, on the same structures, differed from 23 barriers by a mean of 0.005 eV (0.5% of their mean size). The test of a top's order left 13 voids' barriers unchanged, 12 of them in metallic glasses. Three more, in trial cells of nitrides, gave no comparison, as the repeat found a lower start. No larger cell was tried.", "the_host": {"cells": "3 periodic cells with no surface, chosen from four or five for a low energy and no strong Bragg peak, though so small a cell can be partly ordered or demixed. Learned potentials quenched them from the melt (NEP89, under 1 GPa, at about 200 and 600 K/ps; PET-MAD-S 1.6 at about 1000 K/ps), with springs to keep hot anions from pairing. The learned PET-MAD-S 1.6 annealed each briefly and kept whichever of 550 or more local disturbances, swaps of unlike atoms among them, lowered it, and r²SCAN relaxed it to about zero stress. Such a glass can still settle further, and a deposited film can be more porous, less pure or crystalline.", "atoms_in_a_cell": {"N": 20, "W": 80}, "in_r²SCAN_without_spin": {"density_g_cm3": 17.42, "one_cell's_rough_bulk_modulus_GPa": 300, "states_at_the_Fermi_level_per_eV_and_atom": 0.53, "mean_Bader_charges_e": {"N": -1.56, "W": 0.39}}}, "over_the_voids": {"solution_energy_eV": {"count": 6, "mean": {"r²SCAN": 1.8, "PBEsol": 1.57, "RPBE": 1.82}, "r²SCAN's_range": [-0.48, 3.6], "r²SCAN's_standard_error": 0.54, "methods'_agreement_beyond_0.05_eV": {"on_each_member's_sign": {"agree": 6, "disagree": 0}, "on_each_pair's_order": {"agree": 14, "disagree": 1}}}, "barrier_eV": {"count": 6, "mean": {"r²SCAN": 2.19, "PBEsol": 2.24, "RPBE": 2.05}, "r²SCAN's_range": [4.27], "r²SCAN's_standard_error": 0.48, "methods'_agreement_beyond_0.05_eV": {"on_each_member's_sign": {"agree": 6, "disagree": 0}, "on_each_pair's_order": {"agree": 14, "disagree": 0, "too_close_to_tell": 1}}}, "top_over_the_element_eV": {"count": 6, "mean": {"r²SCAN": 3.99, "PBEsol": 3.81, "RPBE": 3.87}, "r²SCAN's_range": [1.36, 6.31], "r²SCAN's_standard_error": 0.72, "methods'_agreement_beyond_0.05_eV": {"on_each_member's_sign": {"agree": 6, "disagree": 0}, "on_each_pair's_order": {"agree": 15, "disagree": 0}}}}, "voids": [{"cell": 1, "took_the_site_of_a_host_atom": "W", "solution_energy_eV": {"r²SCAN": 2.04, "PBEsol": 1.92, "RPBE": 1.96}, "barrier_eV": {"r²SCAN": 4.27, "PBEsol": 4.46, "RPBE": 4.13}, "top_over_the_element_eV": {"r²SCAN": 6.31, "PBEsol": 6.38, "RPBE": 6.09}, "end_over_start_eV": {"r²SCAN": 3.66, "PBEsol": 3.79, "RPBE": 3.5}, "log10_of_the_hop's_rate_per_s": {"100 °C": {"r²SCAN": -44.8, "PBEsol": -47.4, "RPBE": -42.9, "spread": 4.5}, "400 °C": {"r²SCAN": -18.8, "PBEsol": -20.3, "RPBE": -17.8, "spread": 2.5}}, "in_r²SCAN": {"start's_distance_from_the_void_Å": 2.3, "at_the_start": {"neighbours": {"W": {"count": 13, "shortest_Å": 2.67, "mean_Å": 2.95}}, "charge_e": -0.02, "volume_Å³": 17.2, "moment_μB": 0.0}, "host_atoms_displaced_over_1_Å_at_the_start": {"N": 2, "W": 2}, "rise_in_the_cell's_pressure_on_insertion_GPa": 4.62, "estimated_change_at_a_relaxed_volume_eV": {"solution_energy": -0.33, "barrier": -0.3}, "at_the_top": {"neighbours": {"W": {"count": 9, "shortest_Å": 2.53, "mean_Å": 2.77}}, "charge_e": -0.2, "volume_Å³": 17.0, "moment_μB": 0.0, "atoms_near": "W 1.80 -0.69 -1.64; W -2.07 -1.43 -0.40; W 0.83 1.95 1.42; W -0.85 -0.97 2.41; W -1.86 1.48 1.48; W 0.96 -2.49 0.92; W -1.94 1.51 -1.40; W 1.44 2.16 -1.13; W -1.42 -0.59 -2.87; W 3.41 1.01 0.05; W 0.58 0.92 -3.39"}, "moving_most_across_the_top": "W, 2.8 Å from the guest", "at_the_end": {"neighbours": {"W": {"count": 11, "shortest_Å": 2.53, "mean_Å": 2.91}}, "charge_e": -0.14, "volume_Å³": 17.4, "moment_μB": 0.0}, "jump_Å": 3.1, "neighbours_left_behind": 8, "other_atoms_that_moved_over_1_Å": ["W 2.6", "W 1.1"], "band": [[0.0, 0.0], [0.1, 0.12], [0.5, 0.98], [0.9, 2.08], [1.3, 3.5], [1.9, 4.26], [2.4, 4.58], [2.7, 4.16], [3.1, 4.03], [3.1, 3.91], [3.1, 3.76]], "other_bands'_tops_eV": ["4.58", "4.87 (unfinished)", "4.92 (unfinished)", "5.01 (unfinished)", "5.17 (unfinished)", "5.42 (unfinished)"], "moved_with_spin": false, "rise_in_the_cell's_pressure_from_start_to_top_GPa": 1.81}}, {"cell": 1, "took_the_site_of_a_host_atom": "W", "solution_energy_eV": {"r²SCAN": 1.8, "PBEsol": 1.71, "RPBE": 1.74}, "barrier_eV": {"r²SCAN": 2.79, "PBEsol": 2.85, "RPBE": 2.6}, "top_over_the_element_eV": {"r²SCAN": 4.59, "PBEsol": 4.57, "RPBE": 4.34}, "end_over_start_eV": {"r²SCAN": 1.94, "PBEsol": 1.9, "RPBE": 1.96}, "log10_of_the_hop's_rate_per_s": {"100 °C": {"r²SCAN": -24.8, "PBEsol": -25.6, "RPBE": -22.2, "spread": 3.4}, "400 °C": {"r²SCAN": -7.7, "PBEsol": -8.2, "RPBE": -6.3, "spread": 1.9}}, "in_r²SCAN": {"start's_distance_from_the_void_Å": 3.3, "at_the_start": {"neighbours": {"W": {"count": 11, "shortest_Å": 2.61, "mean_Å": 2.98}}, "charge_e": 0.09, "volume_Å³": 17.6, "moment_μB": 0.0, "atoms_near": "N -0.72 1.15 -2.19; W 0.44 0.45 2.53; W -0.51 -2.21 -1.35; W 1.08 2.56 0.29; W 2.22 -1.31 -1.06; N -2.29 -1.30 -1.34; W -1.14 -2.07 1.78; W -1.88 2.11 -0.91; W -2.63 0.23 1.52; W 2.99 0.11 1.01; W 0.58 0.05 -3.15; N 0.10 2.43 2.13; W 1.43 -2.73 1.09; W 2.55 1.30 -1.71"}, "host_atoms_displaced_over_1_Å_at_the_start": {"N": 1, "W": 2}, "rise_in_the_cell's_pressure_on_insertion_GPa": 4.65, "estimated_change_at_a_relaxed_volume_eV": {"solution_energy": -0.33, "barrier": -0.33}, "at_the_top": {"neighbours": {"W": {"count": 10, "shortest_Å": 2.75, "mean_Å": 2.9}}, "charge_e": -0.14, "volume_Å³": 18.9, "moment_μB": 0.0}, "moving_most_across_the_top": "W, 2.9 Å from the guest", "at_the_end": {"neighbours": {"W": {"count": 12, "shortest_Å": 2.67, "mean_Å": 2.91}}, "charge_e": -0.26, "volume_Å³": 17.2, "moment_μB": 0.0}, "jump_Å": 2.51, "neighbours_left_behind": 5, "other_atoms_that_moved_over_1_Å": ["W 2.4", "W 2.4", "N 1.3", "N 1.1", "W 1.0"], "band": [[0.0, 0.0], [0.4, 1.49], [0.6, 2.68], [1.0, 2.87], [1.3, 2.54], [1.5, 2.67], [1.4, 2.82], [1.9, 3.03], [2.3, 2.75], [2.5, 1.87], [2.5, 2.03]], "band's_warnings": ["neb_end_point"], "other_bands'_tops_eV": ["7.22 (unfinished)", "7.57 (unfinished)"], "moved_with_spin": false, "rise_in_the_cell's_pressure_from_start_to_top_GPa": 1.95}}, {"cell": 2, "solution_energy_eV": {"r²SCAN": 3.6, "PBEsol": 3.42, "RPBE": 3.47}, "barrier_eV": {"r²SCAN": 1.38, "PBEsol": 1.55, "RPBE": 1.34}, "top_over_the_element_eV": {"r²SCAN": 4.98, "PBEsol": 4.97, "RPBE": 4.8}, "end_over_start_eV": {"r²SCAN": 0.13, "PBEsol": 0.28, "RPBE": 0.25}, "log10_of_the_hop's_rate_per_s": {"100 °C": {"r²SCAN": -5.8, "PBEsol": -8.0, "RPBE": -5.2, "spread": 2.8}, "400 °C": {"r²SCAN": 2.8, "PBEsol": 1.6, "RPBE": 3.1, "spread": 1.5}}, "in_r²SCAN": {"start's_distance_from_the_void_Å": 1.1, "at_the_start": {"neighbours": {"W": {"count": 10, "shortest_Å": 2.58, "mean_Å": 2.89}}, "charge_e": -0.16, "volume_Å³": 17.9, "moment_μB": 0.0, "atoms_near": "W -0.92 -2.33 0.63; W 1.96 1.32 1.11; N -2.10 1.44 0.89; W -1.21 -1.12 -2.16; W 0.50 2.56 -0.86; W 1.86 0.16 -2.08; W 1.55 -2.24 -0.87; W -2.88 -0.38 0.44; N 0.42 2.81 1.15; W -1.41 0.61 2.70; W 1.75 -1.94 1.93; W -2.45 1.76 -1.20"}, "host_atoms_displaced_over_1_Å_at_the_start": {"N": 1, "W": 1}, "rise_in_the_cell's_pressure_on_insertion_GPa": 5.33, "estimated_change_at_a_relaxed_volume_eV": {"solution_energy": -0.44, "barrier": -0.18}, "at_the_top": {"neighbours": {"W": {"count": 9, "shortest_Å": 2.54, "mean_Å": 2.79}}, "charge_e": -0.26, "volume_Å³": 18.0, "moment_μB": 0.0}, "moving_most_across_the_top": "W, 2.7 Å from the guest", "at_the_end": {"neighbours": {"W": {"count": 9, "shortest_Å": 2.54, "mean_Å": 2.71}}, "charge_e": -0.41, "volume_Å³": 17.3, "moment_μB": 0.0}, "jump_Å": 2.55, "neighbours_left_behind": 5, "other_atoms_that_moved_over_1_Å": ["W 1.5"], "band": [[0.0, 0.0], [0.3, 0.09], [0.9, 0.36], [1.5, 0.9], [2.1], [2.3, 0.84], [2.5, 0.65], [2.5, 0.2], [2.5, 0.04]], "other_bands'_tops_eV": ["1.18", "1.20", "1.94 (unfinished)", "2.06 (unfinished)", "1.52 (unfinished)"], "moved_with_spin": false, "rise_in_the_cell's_pressure_from_start_to_top_GPa": 1.01}}, {"cell": 2, "took_the_site_of_a_host_atom": "N", "solution_energy_eV": {"r²SCAN": 2.18, "PBEsol": 2.1, "RPBE": 2.14}, "barrier_eV": {"r²SCAN": 1.84, "PBEsol": 1.75, "RPBE": 1.7}, "top_over_the_element_eV": {"r²SCAN": 4.02, "PBEsol": 3.85, "RPBE": 3.84}, "end_over_start_eV": {"r²SCAN": 0.51, "PBEsol": 0.46, "RPBE": 0.56}, "log10_of_the_hop's_rate_per_s": {"100 °C": {"r²SCAN": -11.9, "PBEsol": -10.7, "RPBE": -10.1, "spread": 1.8}, "400 °C": {"r²SCAN": -0.6, "PBEsol": 0.1, "RPBE": 0.4, "spread": 1.0}}, "in_r²SCAN": {"start's_distance_from_the_void_Å": 1.2, "at_the_start": {"neighbours": {"W": {"count": 10, "shortest_Å": 2.65, "mean_Å": 2.96}}, "charge_e": -0.1, "volume_Å³": 18.7, "moment_μB": 0.0}, "host_atoms_displaced_over_1_Å_at_the_start": {"N": 2, "W": 1}, "rise_in_the_cell's_pressure_on_insertion_GPa": 5.22, "estimated_change_at_a_relaxed_volume_eV": {"solution_energy": -0.42, "barrier": -0.11}, "at_the_top": {"neighbours": {"N": {"count": 1, "shortest_Å": 2.32, "mean_Å": 2.32}, "W": {"count": 7, "shortest_Å": 2.54, "mean_Å": 2.81}}, "charge_e": 0.05, "volume_Å³": 18.6, "moment_μB": 0.0}, "moving_most_across_the_top": "the guest", "at_the_end": {"neighbours": {"W": {"count": 9, "shortest_Å": 2.58, "mean_Å": 2.77}}, "charge_e": -0.38, "volume_Å³": 18.3, "moment_μB": 0.0}, "jump_Å": 2.77, "neighbours_left_behind": 6, "other_atoms_that_moved_over_1_Å": ["W 2.3"], "band": [[0.0, 0.0], [0.1, 0.67], [0.2, 1.72], [0.3, 1.65], [0.5, 1.31], [0.5, 1.52], [0.4, 1.63], [1.5, 1.98], [2.4, 1.48], [2.7, 0.8], [2.8, 0.45]], "other_bands'_tops_eV": ["1.98", "2.03", "3.67 (unfinished)", "5.54 (unfinished)"], "moved_with_spin": false, "rise_in_the_cell's_pressure_from_start_to_top_GPa": 0.63}}, {"cell": 3, "solution_energy_eV": {"PBEsol": 1.28, "RPBE": 1.87}, "barrier_eV": {"PBEsol": 0.96, "RPBE": 0.75}, "top_over_the_element_eV": {"PBEsol": 2.24, "RPBE": 2.62}, "end_over_start_eV": {"PBEsol": 0.78, "RPBE": 0.47}, "log10_of_the_hop's_rate_per_s": {"100 °C": {"r²SCAN": -0.9, "PBEsol": 0.0, "RPBE": 2.7, "spread": 3.6}, "400 °C": {"r²SCAN": 5.5, "PBEsol": 6.0, "RPBE": 7.5, "spread": 2.0}}, "in_r²SCAN": {"start's_distance_from_the_void_Å": 0.3, "at_the_start": {"neighbours": {"N": {"count": 3, "shortest_Å": 2.1, "mean_Å": 2.35}, "W": {"count": 8, "shortest_Å": 2.74, "mean_Å": 2.88}}, "charge_e": 0.59, "volume_Å³": 15.3, "moment_μB": 0.0}, "host_atoms_displaced_over_1_Å_at_the_start": {"N": 1}, "rise_in_the_cell's_pressure_on_insertion_GPa": 2.09, "estimated_change_at_a_relaxed_volume_eV": {"solution_energy": -0.06, "barrier": -0.11}, "at_the_top": {"neighbours": {"N": {"count": 1, "shortest_Å": 2.51, "mean_Å": 2.51}, "W": {"count": 7, "shortest_Å": 2.65, "mean_Å": 2.84}}, "charge_e": 0.2, "volume_Å³": 18.1, "moment_μB": 0.0, "atoms_near": "N -0.41 -1.65 -1.85; N 1.16 1.60 -1.72; W -1.79 0.15 1.95; W 1.27 0.20 2.32; W -1.97 -0.10 -1.82; W 1.83 -1.95 -0.42; W 0.95 -0.34 -2.64; N -0.28 1.51 2.49; W 2.63 1.30 -0.08; N -0.21 3.13 0.22; N -1.99 1.98 -1.57; W 0.01 -3.19 1.24; W -1.76 -2.92 -1.00"}, "moving_most_across_the_top": "the guest", "at_the_end": {"neighbours": {"N": {"count": 1, "shortest_Å": 2.32, "mean_Å": 2.32}, "W": {"count": 8, "shortest_Å": 2.54, "mean_Å": 2.83}}, "charge_e": -0.03, "volume_Å³": 19.2, "moment_μB": 0.0}, "jump_Å": 2.18, "neighbours_left_behind": 7, "other_atoms_that_moved_over_1_Å": ["W 1.5", "W 1.3", "W 1.1"], "band": [[0.0, 0.0], [0.1, 0.2], [0.1, 0.53], [0.1, 0.68], [0.2, 0.48], [0.4, 0.87], [1.0, 0.98], [1.6, 0.89], [2.0, 0.73], [2.2, 0.68]], "other_bands'_tops_eV": ["1.11", "1.35 (unfinished)", "2.07 (unfinished)"], "moved_with_spin": false, "rise_in_the_cell's_pressure_from_start_to_top_GPa": 1.32}}, {"cell": 3, "solution_energy_eV": {"r²SCAN": -0.48, "RPBE": -0.28}, "barrier_eV": {"r²SCAN": 1.85, "PBEsol": 1.89, "RPBE": 1.79}, "top_over_the_element_eV": {"r²SCAN": 1.36, "PBEsol": 0.87, "RPBE": 1.51}, "end_over_start_eV": {"r²SCAN": 1.11, "PBEsol": 1.17, "RPBE": 1.11}, "log10_of_the_hop's_rate_per_s": {"100 °C": {"r²SCAN": -12.0, "PBEsol": -12.6, "RPBE": -11.3, "spread": 1.3}, "400 °C": {"r²SCAN": -0.7, "PBEsol": -1.0, "RPBE": -0.3, "spread": 0.7}}, "in_r²SCAN": {"start's_distance_from_the_void_Å": 1.2, "at_the_start": {"neighbours": {"W": {"count": 9, "shortest_Å": 2.71, "mean_Å": 2.89}}, "charge_e": -0.12, "volume_Å³": 19.6, "moment_μB": 0.0, "atoms_near": "W 1.27 -2.08 -1.19; W -0.69 2.56 0.79; W -0.32 2.08 -1.85; W -1.67 -2.11 -1.00; W 2.05 1.40 1.46; W -0.19 -2.56 1.31; W -2.79 -0.08 0.77; W 2.20 -1.50 1.43; W 0.56 -0.11 3.16; N -2.25 -2.13 1.13; W -2.59 0.04 -2.36"}, "host_atoms_displaced_over_1_Å_at_the_start": {"N": 8, "W": 4}, "rise_in_the_cell's_pressure_on_insertion_GPa": 2.49, "estimated_change_at_a_relaxed_volume_eV": {"solution_energy": -0.09, "barrier": -0.05}, "at_the_top": {"neighbours": {"W": {"count": 9, "shortest_Å": 2.61, "mean_Å": 2.87}}, "charge_e": -0.27, "volume_Å³": 19.5, "moment_μB": 0.0, "atoms_near": "W -0.04 1.50 2.14; W -2.33 0.00 -1.20; W 2.19 1.69 0.30; W -0.77 -2.51 -1.00; W 2.26 -1.52 -0.73; W 0.56 -2.26 1.63; W 0.58 -0.39 -2.81; W -2.48 1.58 1.03; N 0.94 -2.30 -2.06; N 3.19 -0.09 0.62; W -0.43 3.25 -0.28; N -0.60 2.56 -2.10; W -1.23 -0.62 3.24"}, "moving_most_across_the_top": "W, 2.6 Å from the guest", "at_the_end": {"neighbours": {"W": {"count": 10, "shortest_Å": 2.65, "mean_Å": 2.96}}, "charge_e": -0.16, "volume_Å³": 19.2, "moment_μB": 0.0}, "jump_Å": 2.41, "neighbours_left_behind": 4, "other_atoms_that_moved_over_1_Å": ["W 2.5", "N 1.9", "W 1.0"], "band": [[0.0, 0.0], [0.1, 0.61], [0.1, 0.54], [0.2, 0.45], [1.1, 0.91], [1.7, 1.46], [1.9, 1.78], [2.2, 1.65], [2.4, 1.52], [2.4, 1.45], [2.4, 0.96]], "other_bands'_tops_eV": ["2.21 (unfinished)", "2.68 (unfinished)", "6.62 (unfinished)"], "moved_with_spin": false, "rise_in_the_cell's_pressure_from_start_to_top_GPa": 0.58}}], "run_times": ["a search for paths on the learned potential PET-MAD-S 1.6 (101 atoms): 4,047 s on 16 vCPUs (AMD EPYC).", "r²SCAN relaxations and elastic bands in our DFT code, for a guest in a void, 23 runs (101 atoms): 36 to 150 s each on one H100.", "searches for saddles and their ends with a learned potential, and not DFT, 9 runs (101 atoms): 56 to 144 s each on one shared H100.", "a search for paths on the learned potential PET-MAD-S 1.6, 6 runs (101 atoms): 1,388 to 2,865 s each on 4 vCPUs (AMD EPYC, Intel Xeon).", "searches for lower electronic states, and single points in r²SCAN, PBEsol and RPBE, in our DFT code, 6 runs (101 atoms): 80 to 96 s each on one H100.", "r²SCAN relaxation of an element's crystal in our DFT code (2 atoms): 33 s on 8 vCPUs (AMD EPYC).", "PBEsol relaxation of an element's crystal in our DFT code (2 atoms): 26 s on 8 vCPUs (AMD EPYC).", "RPBE relaxation of an element's crystal in our DFT code (2 atoms): 28 s on 8 vCPUs (AMD EPYC).", "searches for lower electronic states, and single points in r²SCAN, PBEsol and RPBE, in our DFT code, 3 runs (100 atoms): 28 to 32 s each on one H200."]}